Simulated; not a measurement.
{"formula": "LaW2Ge2C", "space_group": "P4/mmm", "property": "optical response and colour of a metal", "method": {"name": "r²SCAN", "program": "dft", "known_error": "In our tests on 21 metals, its reflectance near 633 nm missed the measured one by 4 percentage points in the median, but by 19 to 28 in copper, TiN and AuAl₂, and in an earlier test by 38 in VN."}, "notes": ["The spectrum is that of independent particles, without local fields or spin–orbit coupling. The free electrons' damping isn't calculated, but taken as 0.1 eV. The transitions between bands are smeared by 0.1 eV, and their lifetimes, which would smooth peaks and dips, are left out.", "A reflectance is a flat surface's at normal incidence, and the colour is that of its mirror reflection in daylight. They and ε are means over polarisations. The film is free-standing and has that mean ε, and the sunlight is AM1.5G. The sphere is far smaller than the wavelength, and a value for a range is a mean over photon energy. The dip is the lowest clear local minimum from 390 to 750 nm, and its place is only rough.", "r²SCAN misplaces the f levels of La, so the transitions from or to them are unreliable.", "The lowest plasmon is taken as the first energy at which ε₁ rises through zero with an ε₂ under 2, or under 5 if that zero is sharp. The strongest peak of energy loss can lie far higher. Over 8 eV ε₁ often grazes zero, so the plasmon can be many eV wide, and another zero could have counted. Its energy hasn't been tested against measurement."], "structure": {"cell": {"a": 4.249, "c": 5.646}, "sites": [["La", "1a", 0, 0, 0], ["W", "2e", 0, 0.5, 0.5], ["Ge", "2h", 0.5, 0.5, 0.2216], ["C", "1b", 0, 0, 0.5]], "relaxed_in": "r²SCAN", "starting_structure": "a calculated one from the Alexandria database"}, "values": {"unscreened_plasma_energy_of_free_electrons_eV": 3.82, "least_unscreened_plasma_energy_over_polarisations_eV": 3.09, "polarisation_of_plasmon_and_onset": "across c", "lowest_plasmon_eV": 17.43, "interband_onset_eV": null, "reflectance_percent": {"450 nm": 41, "550 nm": 53, "633 nm": 51, "650 nm": 51}, "permittivity_at_633_nm": {"ε1": 9.8, "ε2": 23}, "dip_in_reflectance": {"wavelength_nm": 440, "reflectance_percent": 40}, "interband_ε2": {"0.5 eV": 29, "0.75 eV": 25, "1 eV": 26, "1.25 eV": 20, "1.5 eV": 19, "2 eV": 23, "3 eV": 14, "5 eV": 10}, "colour_CIELAB": {"L*": 77, "a*": -5, "b*": 10, "C*": 11}, "sunlight_absorbed_by_an_opaque_piece_percent": 48, "daylight_through_a_10_nm_film_percent": 21, "width_of_hyperbolic_range_eV": 0.0, "absorption_of_a_small_sphere_in_water_um2_per_um3": {"400 to 700 nm": 12, "700 to 1350 nm": 5.2}, "mean_interband_ε2_from_800_to_2500_nm": 23}, "ground_state": {"method": "r²SCAN", "program": "dft", "energy_above_hull_meV_per_atom": 105, "magnetic_order": "none"}, "notes_on_the_results": {"notes": ["The free electrons' plasma energy is 3.82 eV (4.1 across c and 3.1 along c). The plasmon is given for light polarised across c, where the crystal conducts best. That polarisation's ε₁ first rises through zero at 0.77 eV, but with an ε₂ of 29 that is too damped to count as a plasmon. The lowest zero that is sharp, or has little loss, is the plasmon at 17.43 eV.", "Up to 8 eV, the mean ε₂ of the transitions between bands has local peaks of 24 at 2.1 eV and 21 at 3.5 eV. For light polarised across c, the ε₂ of the transitions between bands is already over 1 at 0.3 eV, the lowest energy that is looked at, so no onset is given. A clear window, in which it stays under 1 just above the plasmon, is looked for only where the plasmon lies under 5 eV.", "At 633 nm, depending on the polarisation, it reflects 50% across c and 53% along c, a contrast of 3 points.", "Between 0.5 and 5 eV, a small sphere of it in water absorbs with its most prominent peak at 2.64 eV, where its cross-section for each volume is 18 μm² per μm³ and ε is 2.0 + 13i for the polarisation that absorbs most. By 5 eV that cross-section has risen further, to 52. The sphere's plasmon needs ε₁ near −3.5 and a small ε₂.", "From 4.42 eV to 4.89 eV, ε₁ is negative for one polarisation and positive for another, and that is the widest of several such stretches. But to count as hyperbolic it has to be larger in size than ε₂ in both, and no such range is 0.05 eV wide. Within that stretch it comes nearest at 4.80 eV, where ε is −2.3 + 9.5i across c and 0.49 + 12i along c."]}, "run_times": {"this_property": ["r²SCAN single point with independent-particle optics (6 atoms, 588 k-points, 294-point k-mesh for the optics, 90 bands, k·p interpolation between the k-points): 41 s on 4 vCPUs (Intel Xeon)."]}}